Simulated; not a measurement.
{"formula": "YNbC2", "space_group": "Pnma", "property": "optical response and colour of a metal", "method": {"name": "r²SCAN", "program": "dft", "known_error": "In our tests on 21 metals, its reflectance near 633 nm missed the measured one by 4 percentage points in the median, but by 19 to 28 in copper, TiN and AuAl₂, and in an earlier test by 38 in VN."}, "notes": ["The spectrum is that of independent particles, without local fields or spin–orbit coupling. The free electrons' damping isn't calculated, but taken as 0.1 eV. The transitions between bands are smeared by 0.1 eV, and their lifetimes, which would smooth peaks and dips, are left out.", "A reflectance is a flat surface's at normal incidence, and the colour is that of its mirror reflection in daylight. They and ε are means over polarisations. The film is free-standing and has that mean ε, and the sunlight is AM1.5G. The sphere is far smaller than the wavelength, and a value for a range is a mean over photon energy.", "The lowest plasmon is taken as the first energy at which ε₁ rises through zero with an ε₂ under 2, or under 5 if that zero is sharp. The strongest peak of energy loss can lie far higher. Over 8 eV ε₁ often grazes zero, so the plasmon can be many eV wide, and another zero could have counted. Its energy hasn't been tested against measurement."], "values": {"unscreened_plasma_energy_of_free_electrons_eV": 2.87, "least_unscreened_plasma_energy_over_polarisations_eV": 2.46, "polarisation_of_plasmon_and_onset": "along a", "lowest_plasmon_eV": 14.62, "interband_onset_eV": null, "reflectance_percent": {"450 nm": 40, "550 nm": 44, "633 nm": 46, "650 nm": 47}, "permittivity_at_633_nm": {"ε1": 4.3, "ε2": 17}, "interband_ε2": {"0.5 eV": 29, "0.75 eV": 21, "1 eV": 18, "1.25 eV": 19, "1.5 eV": 16, "2 eV": 16, "3 eV": 11, "5 eV": 8.9}, "colour_CIELAB": {"L*": 72, "a*": 1, "b*": 4, "C*": 4}, "sunlight_absorbed_by_an_opaque_piece_percent": 53, "daylight_through_a_10_nm_film_percent": 31, "width_of_hyperbolic_range_eV": 0.0, "absorption_of_a_small_sphere_in_water_um2_per_um3": {"400 to 700 nm": 15, "700 to 1350 nm": 5.8}, "mean_interband_ε2_from_800_to_2500_nm": 20}, "structure": {"cell": {"a": 5.75, "b": 3.503, "c": 11.085}, "sites": [["Y", "4c", 0.086, 0.25, 0.14], ["Nb", "4c", 0.4037, 0.25, 0.893], ["C", "4c", 0.1479, 0.25, 0.7524], ["C", "4c", 0.2216, 0.25, 0.4823]], "relaxed_in": "r²SCAN", "starting_structure": "a calculated one from the Alexandria database"}, "ground_state": {"method": "r²SCAN", "program": "dft", "energy_above_hull_meV_per_atom": 46, "magnetic_order": "none"}, "notes_on_the_results": {"notes": ["The free electrons' plasma energy is 2.87 eV (3.5 along a, 2.5 along b and 2.5 along c). The plasmon is given for light polarised along a, where the crystal conducts best. That polarisation's ε₁ first rises through zero at 1.48 eV, but with an ε₂ of 14 that is too damped to count as a plasmon. The lowest zero that is sharp, or has little loss, is the plasmon at 14.62 eV.", "For light polarised along a, the ε₂ of the transitions between bands is already over 1 at 0.3 eV, the lowest energy that is looked at, so no onset is given. A clear window, in which it stays under 1 just above the plasmon, is looked for only where the plasmon lies under 5 eV.", "At 633 nm, by axis, ε is 5.2 + 12i along a, 4.3 + 18i along b and 3.4 + 20i along c. Depending on the polarisation, it reflects 39% along a, 48% along b and 51% along c, a contrast of 12 points.", "The absorption of a small sphere of it in water has no strong, clear peak between 0.5 and 5 eV, but rises to 43 μm² per μm³ by 5 eV. The sphere's plasmon needs ε₁ near −3.5 and a small ε₂.", "From 6.52 eV to 8 eV, the highest that is looked at, ε₁ is negative for one polarisation and positive for another, and that is the widest of several such stretches. But to count as hyperbolic it has to be larger in size than ε₂ in both, and no such range is 0.05 eV wide. Within that stretch it comes nearest at 6.72 eV, where ε is 1.6 + 7.6i along a, −0.59 + 8.1i along b and −0.94 + 7.0i along c."]}, "run_times": {"this_property": ["r²SCAN single point with independent-particle optics (16 atoms, 270 k-points, 135-point k-mesh for the optics, 176 bands, k·p interpolation between the k-points): 3.0 min on 4 vCPUs (Intel Xeon)."]}}